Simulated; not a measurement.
{"formula": "C18H36B20Cu2", "space_group": "P-1", "property": "band gap", "method": {"name": "HSE06, without phonons or spin–orbit coupling, but for the values that name the coupling", "program": "dft", "known_error": "In our tests on crystals of molecules or rare-gas atoms, HSE06's gap was 2 to 4.6 eV narrower than our G₀W₀'s and 3.8 narrower than one measured band gap, though 0.3 above one edge of absorption."}, "notes": ["HSE06's band edges were sought on its k-mesh, at points where the ground state's bands lie at or near their edges, and where its own levels pointed to a narrower gap. So a place that symmetry doesn't fix is usually taken from those bands, and is only rough.", "Coordinates of k are in the reciprocal axes of the conventional cell."], "values": {"band_gap_eV": 4.33, "gap_type": "indirect", "valence_top_at": "Γ", "conduction_bottom_at": "zone-boundary point k = (−0.5, 0.5, 0.5)", "least_direct_gap_eV": 4.4, "least_direct_gap_at": "near k = (−0.51, 0.43, 0.4)", "band_gap_with_spin_orbit_eV": 4.32}, "structure": {"cell": {"a": 6.773, "b": 9.246, "c": 11.294, "alpha": 92.35, "beta": 94.69, "gamma": 105.55}, "sites": [["Cu", "2i", 0.2369, 0.3026, 0.2865], ["B", "2i", 0.2454, 0.2652, 0.6994], ["B", "2i", 0.2629, 0.3009, 0.5476], ["B", "2i", 0.2966, 0.6167, 0.4124], ["B", "2i", 0.3147, 0.6531, 0.262], ["B", "2i", 0.3358, 0.1448, 0.6028], ["B", "2i", 0.3417, 0.4517, 0.6591], ["B", "2i", 0.3902, 0.8043, 0.3727], ["B", "2i", 0.4594, 0.1989, 0.7485], ["B", "2i", 0.4631, 0.3887, 0.7822], ["B", "2i", 0.4872, 0.2582, 0.5033], ["C", "2i", 0.0793, 0.8281, 0.7853], ["C", "2i", 0.0506, 0.2262, 0.0244], ["C", "2i", 0.0674, 0.0913, 0.2413], ["C", "2i", 0.0894, 0.7609, 0.8942], ["C", "2i", 0.2038, 0.1555, 0.0523], ["C", "2i", 0.2161, 0.0901, 0.1611], ["C", "2i", 0.2452, 0.6762, 0.9219], ["C", "2i", 0.3942, 0.5069, 0.3186], ["C", "2i", 0.4885, 0.4391, 0.5448], ["H", "2i", 0.0611, 0.0276, 0.32], ["H", "2i", 0.041, 0.2737, 0.9386], ["H", "2i", 0.083, 0.2291, 0.738], ["H", "2i", 0.123, 0.2992, 0.4759], ["H", "2i", 0.142, 0.5619, 0.4541], ["H", "2i", 0.1938, 0.8263, 0.7237], ["H", "2i", 0.1603, 0.6224, 0.1974], ["H", "2i", 0.1716, 0.5551, 0.9182], ["H", "2i", 0.321, 0.7078, 1.0118], ["H", "2i", 0.2369, 0.0202, 0.5711], ["H", "2i", 0.2607, 0.5499, 0.6628], ["H", "2i", 0.3129, 0.1496, -0.0114], ["H", "2i", 0.331, 0.0305, 0.1815], ["H", "2i", 0.2909, 0.8908, 0.3855], ["H", "2i", 0.3619, 0.6952, 0.859], ["H", "2i", 0.4503, 0.1124, 0.8244], ["H", "2i", 0.4643, 0.4467, 0.8781], ["H", "2i", 0.4999, 0.2274, 0.4013]], "relaxed_in": "r²SCAN+rVV10", "starting_structure": "a measured one from the Crystallography Open Database"}, "ground_state": {"method": "r²SCAN+rVV10", "program": "dft", "energy_above_hull_meV_per_atom": 143, "band_gap_eV": 3.26, "magnetic_order": "none"}, "notes_on_the_results": {"notes": ["The gap with spin–orbit coupling is HSE06's, less the 0.01 eV that the coupling takes from the gap in r²SCAN on this structure.", "The remaining notes are on the crystal's structure and ground state.", "Its volume ends 7% smaller than in the measured structure from which it began. The calculation leaves out thermal and zero-point expansion."]}, "run_times": {"this_property": ["HSE06 single point with band energies (76 atoms, 12 k-points, bands at 7 k-points): 44 s on 32 vCPUs (Intel Xeon).", "r²SCAN single point, 2 runs (76 atoms): 9 s (18 k-points) and 25 s (72 k-points) on 16 vCPUs (AMD EPYC).", "r²SCAN single point with band energies, 3 runs (76 atoms, 18 k-points): from 17 s (bands at 15 k-points) to 43 s (bands at 95 k-points) on 16 vCPUs, summing to 94 s.", "r²SCAN+SOC single point with band energies (76 atoms, 18 k-points, with a search for the band edges over many further k-points): 28 s on 16 vCPUs (AMD EPYC).", "Together these used 65 vCPU-minutes.", "Of these, the runs added for a study of the band edges with spin–orbit coupling (methods run: r²SCAN, r²SCAN+SOC) used 42 vCPU-minutes.", "A calculation may also rest on runs that weren't added for it."]}}